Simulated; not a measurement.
{"defect": "a vacancy of N", "place": "5.9 Å into the Al₀.₂₅Ga₀.₇₅N from interface 2, the N face, (000-1), of Al₀.₂₅Ga₀.₇₅N under SiO₂", "stack": "SiO₂ on the polar faces of Al₀.₂₅Ga₀.₇₅N", "series": ["the N vacancy in a stack of SiO₂ on the polar faces of Al₀.₂₅Ga₀.₇₅N, by its depth at interface 1, the metal face, (0001), of Al₀.₂₅Ga₀.₇₅N under SiO₂"], "model": "The clean cell has 266 atoms and is 11.5 × 11.5 Å in the plane. It repeats 12 Å of Al₀.₂₅Ga₀.₇₅N and 13 Å of amorphous SiO₂, with no vacuum. In the plane the Al₀.₂₅Ga₀.₇₅N has r²SCAN's lattice constant of GaN (a = 3.184 Å). About a quarter of each plane's cations are Al, at random, but its band edges are an ordered alloy's. The film is one small, fully bonded network of about 2.3 g/cm³, which stands in for the glass. Interface 1 has nine Ga–O and three Al–O bonds to the film. Interface 2 has seven N–Si and four N–Ga bonds to the film, with four Ga atoms in the film beside it. Both faces' bonding was chosen by counting electrons, to fill every bond and to offset the crystal's polarisation. The cell has one threefold Al atom and three threefold O atoms. The cell began with the bonds of a model of SiO₂ on the polar faces of GaN. That is one of 48 networks that were annealed by switching bonds under a model of springs, with six H atoms on chosen sorts of site. The learned potential PET-MAD relaxed the lowest, and r²SCAN chose among eight for a low energy, a clean gap, a small field in the channel and a usual density. The cell was aged until 47 anneals and pushes with PET-MAD proposed nothing that r²SCAN put 0.01 eV lower. r²SCAN then relaxed its atoms and its period. A real interface has many local structures, and this is only one.", "method": "Plane-wave PAW DFT in our DFT code, with waves that fade out about a cutoff of 510 eV and end at 561, the one k-point (¼, ¼, ¼) and 0.01 eV of Gaussian smearing. The meta-GGA r²SCAN and the screened hybrid HSE06 each relaxed all the atoms, at a fixed lattice. The learned potential PET-MAD, which knows no charge, relaxed 86 starts near this site and proposed 32 forms. Rough neutral single points, and then the relaxed states' orbitals, suggested which charges could be stable with the Fermi level between about -0.2 and 4.0 eV on HSE06's scale below. No charge past ±4 was tried, nor past ±2 in a cell that differs from the clean one only by an O atom or an added H. r²SCAN relaxed the likeliest forms, and some that were built by rule, with the charge +3, +2, +1, 0, −1, −2, −3 or −4. In each charge that it held, it also relaxed any new form among the lowest two that another learned potential found from those forms and 32 or more distortions. That search had two rounds, whose starts and forms are counted together, repeats included. The second had more and other distortions, and handed up to twice as many forms to r²SCAN. In the end, in the model of the images, one Gaussian and its dipole were replaced, unless that gave a lower energy, by three Gaussian charges of either sign, at the defect's centre and 4 Å above and below it, which add up to its own and are fitted to the far atoms' potential. The forms were then ranked again. HSE06 relaxed the lowest of them and further starts, with the charge +3, +2, +1, 0, −1 or −2. Each charge's lowest state was then solved again, in every functional, with a free spin and a search for lower electronic states. A charge counts only if it stays at the defect. Its periodic images are removed by this study's own solution of Komsa and Pasquarello's model, with a Gaussian charge and a fitted dipole between layers of calculated permittivity, lined up at the far atoms. As a check, HSE06 relaxed each state again in a cell of twice the area, without that search. A layer's band edges are calculated apart, in the same functional on a k-mesh, and lined up by the potential at its inner atoms. They are the bulk material's, and lack a thin layer's confinement, though a monolayer's are those of the lone sheet. A crystal's have r²SCAN's shift from spin–orbit coupling, which nothing else has, and a glass's lie in the tails of its bands. No energy has vibrations or temperature.", "known_errors": "Against 10 measured levels of dangling bonds at Si and SiC under SiO₂, HSE06 was 0.58 eV off on average (28% of the gap). That failed our check, as it did no better between like cases than predicting no change. On Si its +1/0 levels were on average 0.31 eV too low (28%), and its 0/−1 levels 0.13 eV too high (12%). On SiC those of a C adatom over a second-layer C, which may not be the measured centre, were 2.01 eV too high (62%). On the hollow site, which was tried afterwards, its +1/0 level was 0.43 eV too low (13%), and its 0/−1 level 0.92 eV too high (28%). Against 46 measured levels of main-group defects in bulk crystals, placed in the middle of such stacks' channels, HSE06 gave a value for 43, and was 0.13 eV off on average (7% of the gap). That missed our marks, but beat predicting no change between like cases. Against 24 measured levels of transition metals placed likewise, HSE06 was 0.18 eV off on average (13% of the gap). That passed our check. Against 9 measured levels in insulators, which are less surely assigned, HSE06 gave a value for 7, and was 0.54 eV off on average (8% of the insulator's calculated gap), mostly too low. That missed our marks, but beat predicting no change between like cases. Against 36 measured valence offsets at insulators, HSE06 was 0.73 eV off on average (36% of their size), mostly too low. That missed our marks, but beat predicting no change between like cases. HSE06's isotropic hyperfine couplings were a median of 22% from 9 measured ones. That missed our marks, but beat predicting no change between like cases. This stack's HSE06 barrier for holes from Al₀.₂₅Ga₀.₇₅N into amorphous SiO₂, at its (0001) face, is 2.27 eV (70%) under one laboratory's measurement. A 4×4 k-mesh moved r²SCAN's formation energies of seven defects by up to 0.03 eV (about 1%) in a stack on Si that is 12 Å wide, and a Si vacancy's by 0.18 eV (about 5%) in one of 11 Å. The search for forms had one round unless the method says two, and it can miss a lower one, above all in a glass. After one round, a harder search put some charge over 0.1 eV lower in r²SCAN in 18 of 70 random defects, by 0.55 eV on average (19% of those formation energies) and up to 1.3. After two, a third round did so in 8 of 50 others, by 0.47 eV on average (23% of those formation energies) and up to 1.0. A state with fewer than two unpaired electrons had our DFT code's light search for lower electronic states, and its standard one lowered none of 180 such states. In 139 defects, VASP's r²SCAN levels on the same structures differed by 0.02 eV on average (0.8% of the first layer's HSE06 gap).", "conventions": "Edges, levels and orbitals count from each functional's own valence edge of Al₀.₂₅Ga₀.₇₅N, where that layer comes nearest to the defect. A formation energy has the Fermi level there, and exchanges atoms with N₂ molecules. Atoms keep their numbers in the clean stack. The near atoms' places count from the defect's centre, with z across the layers. Each is at its periodic image nearest that, so a bond may cross the cell's edge. An IAO charge is an atom's charge in our DFT code's intrinsic atomic orbitals. A distortion includes any shift of whole layers against each other, which so small a cell can exaggerate.", "the_site_in_the_clean_stack_in_HSE06": {"atoms": [{"atom": "N72", "bonds_angstrom": ["Al 1.897", "Al 1.907", "Ga 1.961", "Ga 1.964"], "bond_angles_degrees": [106.8, 107.4, 108.8, 109.5, 111.2, 113.0], "iao_charge": -0.96}], "distances_between_its_neighbours_angstrom": [3.11, 3.15, 3.15, 3.16, 3.17, 3.18]}, "band_edges_eV": {"HSE06": {"Al₀.₂₅Ga₀.₇₅N": {"valence": 0.0, "conduction": 3.72}, "amorphous SiO₂": {"valence": -0.96, "conduction": 6.51}}, "HISS": {"Al₀.₂₅Ga₀.₇₅N": {"valence": 0.0, "conduction": 4.6}, "amorphous SiO₂": {"valence": -1.17, "conduction": 7.38}}, "TASK": {"Al₀.₂₅Ga₀.₇₅N": {"valence": 0.0, "conduction": 3.68}, "amorphous SiO₂": {"valence": -0.81, "conduction": 7.69}}, "r²SCAN": {"Al₀.₂₅Ga₀.₇₅N": {"valence": 0.0, "conduction": 2.9}, "amorphous SiO₂": {"valence": -0.65, "conduction": 5.71}}, "G₀W₀ from HSE06, in the bulk crystal, on HSE06's scale, with no like correction to the defect's levels": {"known_error": "G₀W₀'s edges aren't shown to be better than the hybrids'. It has no vertex terms or vibrations, its gap of Si is 1.41 eV, or 26% over the 1.12 measured at room temperature, and a start from r²SCAN made seven crystals' gaps 6 to 15% narrower.", "Al₀.₂₅Ga₀.₇₅N": {"valence": -0.83, "conduction": 3.65}}}, "lowest held charges as the Fermi level rises through the gap of Al₀.₂₅Ga₀.₇₅N": {"HSE06": ["+3", "+1", "0", "−1"], "HISS": ["+3", "+2", "+1", "0", "−1"], "TASK": ["+3", "+2", "+1", "0", "−1"], "r²SCAN": ["+3", "+1", "0"]}, "charge_transition_levels": [{"charges": "+3/+2", "eV": {"HSE06": 0.81, "HISS": 1.2, "TASK": 0.38, "r²SCAN": 0.22}, "against Al₀.₂₅Ga₀.₇₅N": {"in the gap": ["HSE06", "HISS", "TASK", "r²SCAN"]}, "in_HSE06": {"both_charges_can_be_the_lowest": false, "mass_weighted_distortion_angstrom_root_u": 3.5, "from the edges of Al₀.₂₅Ga₀.₇₅N, eV": {"over_valence": 0.81, "under_conduction": 2.91}, "from the edges of amorphous SiO₂, eV": {"over_valence": 1.77, "under_conduction": 5.7}, "at the fixed atoms of charge +3": {"vertical_level_eV": 1.88, "relaxation_energy_eV": 1.07}, "at the fixed atoms of charge +2": {"vertical_level_eV": -0.19, "relaxation_energy_eV": 1.0}, "eV in a cell of twice the area": 0.89}}, {"charges": "+3/+1", "eV": {"HSE06": 0.79, "HISS": 1.21, "TASK": 0.44, "r²SCAN": 0.21}, "against Al₀.₂₅Ga₀.₇₅N": {"in the gap": ["HSE06", "HISS", "TASK", "r²SCAN"]}, "in_HSE06": {"both_charges_can_be_the_lowest": true, "mass_weighted_distortion_angstrom_root_u": 15.3, "note": "The two charges differ in their bonds, so the distortion and any relaxation energy include that rebonding, which may have a barrier.", "note_on_the_distortion": "Its largest move is Ga157's, about 5 Å from the defect, and may be a rearrangement of the stack's own. The atoms within 5 Å of the defect give 8.5 Å√u.", "from the edges of Al₀.₂₅Ga₀.₇₅N, eV": {"over_valence": 0.79, "under_conduction": 2.93}, "from the edges of amorphous SiO₂, eV": {"over_valence": 1.75, "under_conduction": 5.72}, "eV in a cell of twice the area": 0.82}}, {"charges": "+2/+1", "eV": {"HSE06": 0.77, "HISS": 1.21, "TASK": 0.5, "r²SCAN": 0.21}, "against Al₀.₂₅Ga₀.₇₅N": {"in the gap": ["HSE06", "HISS", "TASK", "r²SCAN"]}, "in_HSE06": {"both_charges_can_be_the_lowest": false, "mass_weighted_distortion_angstrom_root_u": 13.5, "note": "The two charges differ in their bonds, so the distortion and any relaxation energy include that rebonding, which may have a barrier.", "note_on_the_distortion": "Its largest move is Ga157's, about 5 Å from the defect, and may be a rearrangement of the stack's own. The atoms within 5 Å of the defect give 6.7 Å√u.", "from the edges of Al₀.₂₅Ga₀.₇₅N, eV": {"over_valence": 0.77, "under_conduction": 2.95}, "from the edges of amorphous SiO₂, eV": {"over_valence": 1.73, "under_conduction": 5.74}, "at the fixed atoms of charge +2": {"vertical_level_eV": 1.97, "relaxation_energy_eV": 1.2}, "at the fixed atoms of charge +1": {"vertical_level_eV": -0.38, "relaxation_energy_eV": 1.15}, "eV in a cell of twice the area": 0.76}}, {"charges": "+1/0", "eV": {"HSE06": 3.23, "HISS": 3.76, "TASK": 2.79, "r²SCAN": 2.58}, "against Al₀.₂₅Ga₀.₇₅N": {"in the gap": ["HSE06", "HISS", "TASK", "r²SCAN"]}, "in_HSE06": {"both_charges_can_be_the_lowest": true, "mass_weighted_distortion_angstrom_root_u": 3.2, "from the edges of Al₀.₂₅Ga₀.₇₅N, eV": {"over_valence": 3.23, "under_conduction": 0.49}, "from the edges of amorphous SiO₂, eV": {"over_valence": 4.19, "under_conduction": 3.28}, "at the fixed atoms of charge +1": {"vertical_level_eV": 4.03, "relaxation_energy_eV": 0.8}, "at the fixed atoms of charge 0": {"vertical_level_eV": 2.39, "relaxation_energy_eV": 0.84}, "eV in a cell of twice the area": 3.24}}, {"charges": "0/−1", "eV": {"HSE06": 3.52, "HISS": 3.98, "TASK": 3.2, "r²SCAN": 2.99}, "against Al₀.₂₅Ga₀.₇₅N": {"in the gap": ["HSE06", "HISS", "TASK"], "over the conduction edge": ["r²SCAN"]}, "in_HSE06": {"both_charges_can_be_the_lowest": true, "that without the shift of the whole Al₀.₂₅Ga₀.₇₅N against the rest": 6.0, "note": "The two charges differ in their bonds, so the distortion and any relaxation energy include that rebonding, which may have a barrier.", "from the edges of Al₀.₂₅Ga₀.₇₅N, eV": {"over_valence": 3.52, "under_conduction": 0.2}, "from the edges of amorphous SiO₂, eV": {"over_valence": 4.48, "under_conduction": 2.99}, "at the fixed atoms of charge 0": {"vertical_level_eV": 4.28, "relaxation_energy_eV": 0.76}, "at the fixed atoms of charge −1": {"vertical_level_eV": 2.7, "relaxation_energy_eV": 0.81}, "eV in a cell of twice the area": 3.51}}], "U = E(q+1) + E(q−1) − 2E(q), in eV, by q": {"+2": {"HSE06": -0.04, "HISS": 0.01, "TASK": 0.12, "r²SCAN": 0.0}, "+1": {"HSE06": 2.46, "HISS": 2.54, "TASK": 2.29, "r²SCAN": 2.36}, "0": {"HSE06": 0.28, "HISS": 0.22, "TASK": 0.41, "r²SCAN": 0.42}}, "charge_states": [{"charge": "+3", "formation_energy_eV": {"HSE06": 0.12, "HISS": -0.75, "r²SCAN": 2.08}, "in_HSE06": {"net_spin_moment_mu_B": 0, "atoms": [{"atom": "Al84", "bonds_angstrom": {"N71": 1.813, "N66": 1.83, "N99": 1.832}, "bond_angles_degrees": [118.4, 119.1, 119.5], "iao_charge": 1.12, "iao_charge_in_the_clean_stack": 1.07}, {"atom": "Al79", "bonds_angstrom": {"N67": 1.811, "N94": 1.817, "N74": 1.819}, "bond_angles_degrees": [116.8, 118.3, 122.3], "iao_charge": 1.13, "iao_charge_in_the_clean_stack": 1.08}, {"atom": "Ga77", "bonds_angstrom": {"N61": 1.858, "N64": 1.862, "N92": 1.875}, "bond_angles_degrees": [115.4, 117.6, 121.4], "iao_charge": 0.89, "iao_charge_in_the_clean_stack": 0.85}, {"atom": "Ga57", "bonds_angstrom": {"N34": 1.916, "N32": 1.919, "N39": 1.93, "N12": 2.033}, "bond_angles_degrees": [92.2, 92.9, 93.7, 116.1, 121.1, 122.0], "iao_charge": 0.85, "iao_charge_in_the_clean_stack": 0.84}, {"atom": "N12", "bonds_angstrom": {"Ga24": 1.894, "Ga19": 1.899, "Ga17": 1.9, "Ga57": 2.033}, "bond_angles_degrees": [86.9, 87.3, 89.6, 118.0, 118.9, 122.6], "iao_charge": -0.9, "iao_charge_in_the_clean_stack": -0.86}, {"atom": "Ga157", "bonds_angstrom": {"O158": 1.735, "O160": 1.767, "O159": 1.775}, "bond_angles_degrees": [105.4, 117.1, 124.5], "iao_charge": 1.29, "iao_charge_in_the_clean_stack": 1.11}], "distances_across_the_defect_angstrom": {"Al79–Ga77": 3.93, "Al84–Ga77": 3.95, "Al84–Al79": 3.96, "Al84–Ga57": 4.06, "Ga77–Ga57": 4.1, "Al79–Ga57": 4.13}, "new_bonds_angstrom": {"N12–Ga57": 2.03}, "broken_bonds_angstrom": {"N12–Ga157": 3.99}, "largest_move_of_a_host_atom_angstrom": {"within 5 Å": 0.72, "beyond": 1.4}, "localised_orbitals": [{"eV": 1.73, "spin": "both", "filling": 0.0, "share_on_the_near_atoms": 0.86, "largest_shares": {"Ga77": 0.19, "Al84": 0.16, "Al79": 0.14, "Ga57": 0.05}}, {"eV": 4.03, "spin": "both", "filling": 0.0, "share_on_the_near_atoms": 0.44, "largest_shares": {"Ga77": 0.12, "Al84": 0.06, "Al79": 0.05, "N64": 0.03}}], "included_correction_for_periodic_images_eV": 1.25, "near_atoms_angstrom": {"Al84": [-0.55, -2.17, 0.71], "Ga77": [-1.63, 1.62, 0.72], "Al79": [2.19, 0.7, 0.76], "Ga57": [0.0, 0.01, -2.67], "N99": [-0.41, -1.76, 2.49], "N71": [0.86, -2.98, -0.09], "N94": [1.74, 0.59, 2.52], "N74": [3.07, -0.7, 0.0], "N66": [-2.2, -2.26, -0.06], "Ga117": [-0.03, 0.05, 3.16], "N32": [-1.33, 1.39, -2.53], "N34": [1.82, 0.59, -2.55], "N92": [-1.36, 1.38, 2.56], "N67": [2.18, 2.36, 0.02], "N61": [-3.11, 0.81, -0.05], "N39": [-0.49, -1.85, -2.63], "N64": [-0.9, 3.18, 0.01], "N12": [0.01, 0.05, -4.7], "Ga17": [-1.33, 1.39, -4.58], "Ga19": [1.83, 0.59, -4.59], "Ga24": [-0.51, -1.77, -4.73], "O159": [2.42, 0.47, -7.4], "O160": [0.74, -1.73, -7.9], "Ga157": [1.17, -0.14, -8.51], "O158": [0.04, 1.02, -9.14]}}, "change of HSE06's formation energy in a cell of twice the area, eV": -0.09, "higher_forms_without_the_electronic_search": {"r²SCAN": [{"eV_higher": 0.39, "net_spin_moment_mu_B": 0, "new_bonds_angstrom": {"N12–Ga57": 2.07, "N39–Al84": 2.16, "Ga157–O217": 2.21}, "broken_bonds_angstrom": {"N12–Ga157": 4.4, "Ga24–N39": 3.54}}, {"eV_higher": 0.49, "net_spin_moment_mu_B": 0}]}}, {"charge": "+2", "formation_energy_eV": {"HSE06": 0.93, "HISS": 0.45, "r²SCAN": 2.29}, "in_HSE06": {"net_spin_moment_mu_B": 1, "atoms": [{"atom": "Al84", "bonds_angstrom": {"N71": 1.844, "N99": 1.86, "N66": 1.861}, "bond_angles_degrees": [114.5, 114.9, 115.8], "iao_charge": 1.0, "iao_charge_in_the_clean_stack": 1.07}, {"atom": "Al79", "bonds_angstrom": {"N67": 1.838, "N94": 1.842, "N74": 1.849}, "bond_angles_degrees": [113.7, 114.6, 117.7], "iao_charge": 1.03, "iao_charge_in_the_clean_stack": 1.08}, {"atom": "Ga77", "bonds_angstrom": {"N61": 1.903, "N64": 1.908, "N92": 1.914}, "bond_angles_degrees": [110.4, 112.8, 114.7], "iao_charge": 0.73, "iao_charge_in_the_clean_stack": 0.85}, {"atom": "Ga57", "bonds_angstrom": {"N34": 1.918, "N32": 1.918, "N39": 1.934, "N12": 2.071}, "bond_angles_degrees": [90.8, 91.5, 92.1, 116.6, 121.2, 122.0], "iao_charge": 0.84, "iao_charge_in_the_clean_stack": 0.84}, {"atom": "N12", "bonds_angstrom": {"Ga24": 1.89, "Ga19": 1.896, "Ga17": 1.899, "Ga57": 2.071}, "bond_angles_degrees": [86.4, 86.9, 89.3, 118.0, 118.7, 122.7], "iao_charge": -0.91, "iao_charge_in_the_clean_stack": -0.86}, {"atom": "Ga157", "bonds_angstrom": {"O158": 1.733, "O160": 1.757, "O159": 1.769}, "bond_angles_degrees": [106.6, 118.0, 126.4], "iao_charge": 1.29, "iao_charge_in_the_clean_stack": 1.11}], "distances_across_the_defect_angstrom": {"Al79–Ga77": 3.48, "Al84–Ga77": 3.5, "Al84–Al79": 3.57, "Ga77–Ga57": 3.84, "Al84–Ga57": 3.84, "Al79–Ga57": 3.91}, "new_bonds_angstrom": {"N12–Ga57": 2.07}, "broken_bonds_angstrom": {"N12–Ga157": 3.91}, "largest_move_of_a_host_atom_angstrom": {"within 5 Å": 0.67, "beyond": 1.31}, "hirshfeld_spins": {"Ga77": 0.21, "Al84": 0.17, "Al79": 0.16, "N92": 0.04}, "hyperfine_couplings_MHz": [{"atom": "Ga77", "isotope": "Ga-69", "isotropic": 226.2, "principal_values": [181.9, 182.4, 314.2]}, {"atom": "Al84", "isotope": "Al-27", "isotropic": 48.7, "principal_values": [37.0, 37.3, 71.7]}, {"atom": "Al79", "isotope": "Al-27", "isotropic": 31.2, "principal_values": [20.9, 21.3, 51.3]}, {"atom": "Ga57", "isotope": "Ga-69", "isotropic": -21.8, "principal_values": [-24.0, -23.8, -17.6]}], "localised_orbitals": [{"eV": 0.09, "spin": "up", "filling": 1.0, "share_on_the_near_atoms": 0.83, "largest_shares": {"Ga77": 0.19, "Al84": 0.15, "Al79": 0.14, "N92": 0.05}}, {"eV": 1.76, "spin": "down", "filling": 0.0, "share_on_the_near_atoms": 0.86, "largest_shares": {"Ga77": 0.22, "Al84": 0.16, "Al79": 0.14, "N92": 0.04}}, {"eV": 3.72, "spin": "up", "filling": 0.0, "share_on_the_near_atoms": 0.42, "largest_shares": {"Ga77": 0.1, "Al84": 0.09, "Al79": 0.04, "N71": 0.03}}, {"eV": 3.8, "spin": "up", "filling": 0.0, "share_on_the_near_atoms": 0.6, "largest_shares": {"Ga77": 0.16, "Al79": 0.11, "Al84": 0.09, "N61": 0.04}}], "included_correction_for_periodic_images_eV": 0.59, "near_atoms_angstrom": {"Al84": [-0.5, -1.94, 0.65], "Ga77": [-1.43, 1.43, 0.65], "Al79": [1.96, 0.64, 0.69], "Ga57": [-0.01, 0.02, -2.62], "N71": [0.84, -2.96, -0.09], "N99": [-0.41, -1.77, 2.5], "N94": [1.74, 0.58, 2.52], "N74": [3.04, -0.69, 0.01], "N66": [-2.2, -2.26, -0.05], "Ga117": [-0.03, 0.05, 3.17], "N34": [1.82, 0.59, -2.55], "N32": [-1.34, 1.39, -2.54], "N61": [-3.09, 0.81, -0.04], "N67": [2.18, 2.34, 0.03], "N92": [-1.36, 1.36, 2.57], "N39": [-0.5, -1.86, -2.63], "N64": [-0.9, 3.14, 0.02], "N12": [0.01, 0.05, -4.69], "Ga17": [-1.33, 1.39, -4.56], "Ga19": [1.82, 0.59, -4.57], "Ga24": [-0.52, -1.77, -4.7], "O159": [2.41, 0.48, -7.4], "O160": [0.71, -1.73, -7.84], "Ga157": [1.12, -0.13, -8.44], "O158": [0.02, 1.02, -9.13]}}, "change of HSE06's formation energy in a cell of twice the area, eV": -0.01, "higher_forms_without_the_electronic_search": {"r²SCAN": [{"eV_higher": 0.2, "net_spin_moment_mu_B": 1}]}}, {"charge": "+1", "formation_energy_eV": {"HSE06": 1.7, "HISS": 1.67, "r²SCAN": 2.51}, "in_HSE06": {"net_spin_moment_mu_B": 0, "atoms": [{"atom": "Al84", "bonds_angstrom": {"N71": 1.859, "N66": 1.878, "N99": 1.88}, "bond_angles_degrees": [111.6, 112.3, 113.6], "iao_charge": 0.95, "iao_charge_in_the_clean_stack": 1.07}, {"atom": "Al79", "bonds_angstrom": {"N67": 1.85, "N94": 1.856, "N74": 1.862}, "bond_angles_degrees": [111.3, 112.3, 115.5], "iao_charge": 0.98, "iao_charge_in_the_clean_stack": 1.08}, {"atom": "Ga77", "bonds_angstrom": {"N61": 1.935, "N64": 1.939, "N92": 1.949}, "bond_angles_degrees": [106.0, 109.0, 110.0], "iao_charge": 0.64, "iao_charge_in_the_clean_stack": 0.85}, {"atom": "Ga57", "bonds_angstrom": {"N32": 1.922, "N34": 1.929, "N39": 1.964}, "bond_angles_degrees": [108.8, 110.8, 110.9], "iao_charge": 0.65, "iao_charge_in_the_clean_stack": 0.84}], "distances_across_the_defect_angstrom": {"Ga77–Ga57": 3.11, "Al84–Ga57": 3.19, "Al84–Ga77": 3.26, "Al79–Ga77": 3.26, "Al79–Ga57": 3.27, "Al84–Al79": 3.41}, "largest_move_of_a_host_atom_angstrom": {"within 5 Å": 0.15, "beyond": 0.06}, "localised_orbitals": [{"eV": -0.1, "spin": "both", "filling": 1.0, "share_on_the_near_atoms": 0.77, "largest_shares": {"Ga77": 0.13, "Ga57": 0.12, "Al84": 0.1, "Al79": 0.09}}, {"eV": 3.76, "spin": "both", "filling": 0.0, "share_on_the_near_atoms": 0.76, "largest_shares": {"Ga57": 0.19, "Ga77": 0.19, "N39": 0.06, "N92": 0.06}}, {"eV": 4.14, "spin": "both", "filling": 0.0, "share_on_the_near_atoms": 0.7, "largest_shares": {"Al79": 0.14, "Al84": 0.13, "Ga77": 0.09, "Ga57": 0.09}}, {"eV": 4.42, "spin": "both", "filling": 0.0, "share_on_the_near_atoms": 0.5, "largest_shares": {"Al84": 0.12, "Al79": 0.09, "Ga77": 0.05, "Ga57": 0.05}}], "included_correction_for_periodic_images_eV": 0.13, "near_atoms_angstrom": {"Ga77": [-1.33, 1.3, 0.56], "Ga57": [-0.04, 0.02, -1.96], "Al84": [-0.5, -1.85, 0.58], "Al79": [1.86, 0.61, 0.63], "N99": [-0.42, -1.77, 2.46], "N94": [1.72, 0.57, 2.48], "N71": [0.82, -2.97, -0.11], "N74": [3.02, -0.7, -0.01], "N34": [1.72, 0.55, -2.54], "Ga117": [-0.03, 0.04, 3.14], "N92": [-1.35, 1.34, 2.51], "N66": [-2.2, -2.27, -0.08], "N67": [2.17, 2.32, 0.01], "N32": [-1.32, 1.32, -2.58], "N61": [-3.09, 0.79, -0.07], "N39": [-0.49, -1.77, -2.63], "N64": [-0.91, 3.1, 0.0]}}, "change of HSE06's formation energy in a cell of twice the area, eV": -0.02}, {"charge": "0", "formation_energy_eV": {"HSE06": 4.93, "HISS": 5.42, "r²SCAN": 5.08}, "in_HSE06": {"net_spin_moment_mu_B": 1, "atoms": [{"atom": "Al84", "bonds_angstrom": {"N71": 1.876, "N66": 1.902, "N99": 1.934}, "bond_angles_degrees": [108.0, 109.1, 111.4], "iao_charge": 0.89, "iao_charge_in_the_clean_stack": 1.07}, {"atom": "Al79", "bonds_angstrom": {"N67": 1.866, "N94": 1.875, "N74": 1.91}, "bond_angles_degrees": [108.6, 110.4, 110.8], "iao_charge": 0.93, "iao_charge_in_the_clean_stack": 1.08}, {"atom": "Ga77", "bonds_angstrom": {"N64": 1.961, "N92": 1.976, "N61": 1.997}, "bond_angles_degrees": [105.5, 105.7, 107.4], "iao_charge": 0.53, "iao_charge_in_the_clean_stack": 0.85}, {"atom": "Ga57", "bonds_angstrom": {"N34": 1.972, "N32": 1.977, "N39": 2.005}, "bond_angles_degrees": [102.3, 108.3, 110.7], "iao_charge": 0.52, "iao_charge_in_the_clean_stack": 0.84}], "distances_across_the_defect_angstrom": {"Al84–Ga57": 2.91, "Al79–Ga77": 3.03, "Ga77–Ga57": 3.13, "Al79–Ga57": 3.16, "Al84–Ga77": 3.18, "Al84–Al79": 3.25}, "largest_move_of_a_host_atom_angstrom": {"within 5 Å": 0.15, "beyond": 0.06}, "hirshfeld_spins": {"Ga77": 0.2, "Ga57": 0.19, "Al84": 0.08, "Al79": 0.08}, "hyperfine_couplings_MHz": [{"atom": "Ga77", "isotope": "Ga-69", "isotropic": 1352.3, "principal_values": [1302.9, 1306.9, 1447.1]}, {"atom": "Ga57", "isotope": "Ga-69", "isotropic": 1276.5, "principal_values": [1226.8, 1233.5, 1369.2]}, {"atom": "Al84", "isotope": "Al-27", "isotropic": 55.9, "principal_values": [47.9, 49.9, 70.0]}, {"atom": "Al79", "isotope": "Al-27", "isotropic": 35.2, "principal_values": [28.5, 30.0, 47.2]}], "localised_orbitals": [{"eV": 0.25, "spin": "down", "filling": 1.0, "share_on_the_near_atoms": 0.78, "largest_shares": {"Ga57": 0.12, "Ga77": 0.12, "Al84": 0.11, "Al79": 0.1}}, {"eV": 2.71, "spin": "up", "filling": 1.0, "share_on_the_near_atoms": 0.85, "largest_shares": {"Ga77": 0.19, "Ga57": 0.18, "Al84": 0.08, "Al79": 0.08}}, {"eV": 4.05, "spin": "down", "filling": 0.0, "share_on_the_near_atoms": 0.77, "largest_shares": {"Ga57": 0.18, "Ga77": 0.18, "Al84": 0.07, "Al79": 0.07}}, {"eV": 4.58, "spin": "up", "filling": 0.0, "share_on_the_near_atoms": 0.59, "largest_shares": {"Al79": 0.13, "Al84": 0.09, "Ga77": 0.08, "Ga57": 0.06}}, {"eV": 4.65, "spin": "down", "filling": 0.0, "share_on_the_near_atoms": 0.56, "largest_shares": {"Al79": 0.12, "Al84": 0.09, "Ga77": 0.08, "Ga57": 0.06}}], "included_correction_for_periodic_images_eV": 0.0, "near_atoms_angstrom": {"Ga57": [-0.03, -0.11, -1.88], "Al84": [-0.46, -1.77, 0.47], "Ga77": [-1.22, 1.31, 0.64], "Al79": [1.72, 0.62, 0.64], "N99": [-0.41, -1.73, 2.4], "N74": [2.98, -0.67, 0.0], "N94": [1.73, 0.59, 2.51], "N71": [0.82, -3.0, -0.13], "N34": [1.71, 0.53, -2.55], "N32": [-1.28, 1.27, -2.55], "Ga117": [-0.05, 0.06, 3.13], "N61": [-3.03, 0.81, -0.04], "N66": [-2.21, -2.27, -0.1], "N67": [2.16, 2.33, 0.02], "N92": [-1.38, 1.38, 2.61], "N64": [-0.92, 3.15, 0.01], "N39": [-0.52, -1.86, -2.73]}}, "change of HSE06's formation energy in a cell of twice the area, eV": -0.01, "higher_forms_without_the_electronic_search": {"r²SCAN": [{"eV_higher": 0.31, "net_spin_moment_mu_B": 1, "new_bonds_angstrom": {"Ga57–Ga77": 2.85}}]}}, {"charge": "−1", "formation_energy_eV": {"HSE06": 8.45, "HISS": 9.4, "r²SCAN": 8.08}, "in_HSE06": {"net_spin_moment_mu_B": 0, "atoms": [{"atom": "Al84", "bonds_angstrom": {"N71": 1.888, "N66": 1.922, "N99": 1.993, "Ga57": 2.683}, "bond_angles_degrees": [94.4, 96.1, 104.6, 105.3, 111.5, 143.3], "iao_charge": 0.83, "iao_charge_in_the_clean_stack": 1.07}, {"atom": "Al79", "bonds_angstrom": {"N67": 1.881, "N94": 1.887, "N74": 1.969, "Ga77": 2.774}, "bond_angles_degrees": [93.7, 94.4, 104.9, 106.8, 110.3, 144.2], "iao_charge": 0.87, "iao_charge_in_the_clean_stack": 1.08}, {"atom": "Ga77", "bonds_angstrom": {"N64": 1.982, "N92": 2.049, "N61": 2.091, "Al79": 2.774}, "bond_angles_degrees": [98.5, 100.0, 100.9, 100.9, 107.7, 145.5], "iao_charge": 0.42, "iao_charge_in_the_clean_stack": 0.85}, {"atom": "Ga57", "bonds_angstrom": {"N34": 2.02, "N32": 2.03, "N39": 2.046, "Al84": 2.683}, "bond_angles_degrees": [83.1, 97.1, 106.8, 109.6, 127.1, 129.1], "iao_charge": 0.41, "iao_charge_in_the_clean_stack": 0.84}, {"atom": "Ga137", "bonds_angstrom": {"N124": 1.877, "N132": 1.895, "N121": 1.922}, "bond_angles_degrees": [112.5, 116.5, 124.2], "iao_charge": 0.97, "iao_charge_in_the_clean_stack": 0.98}, {"atom": "O151", "bonds_angstrom": {"Si191": 1.603, "Ga140": 1.855}, "bond_angles_degrees": [136.5], "iao_charge": -0.86, "iao_charge_in_the_clean_stack": -0.82}, {"atom": "Ga142", "bonds_angstrom": {"N121": 1.889, "N135": 1.893, "N126": 1.906}, "bond_angles_degrees": [113.1, 115.0, 117.6], "iao_charge": 0.99, "iao_charge_in_the_clean_stack": 0.99}, {"atom": "O154", "bonds_angstrom": {"Si178": 1.642, "Al144": 1.816}, "bond_angles_degrees": [137.1], "iao_charge": -0.91, "iao_charge_in_the_clean_stack": -0.86}], "distances_across_the_defect_angstrom": {"Al84–Ga57": 2.68, "Al79–Ga77": 2.77, "Al79–Ga57": 3.11, "Ga77–Ga57": 3.12, "Al84–Ga77": 3.15, "Al84–Al79": 3.19}, "new_bonds_angstrom": {"Ga57–Al84": 2.68, "Ga77–Al79": 2.77}, "broken_bonds_angstrom": {"Ga137–O151": 2.78, "Ga142–O154": 2.7}, "largest_move_of_a_host_atom_angstrom": {"within 5 Å": 0.28, "beyond": 0.46}, "localised_orbitals": [{"eV": 0.35, "spin": "both", "filling": 1.0, "share_on_the_near_atoms": 0.71, "largest_shares": {"Ga77": 0.1, "Ga57": 0.1, "Al84": 0.09, "Al79": 0.08}}, {"eV": 3.0, "spin": "both", "filling": 1.0, "share_on_the_near_atoms": 0.85, "largest_shares": {"Ga77": 0.18, "Ga57": 0.18, "Al84": 0.1, "Al79": 0.09}}, {"eV": 5.02, "spin": "both", "filling": 0.0, "share_on_the_near_atoms": 0.36, "largest_shares": {"Ga142": 0.08, "Al79": 0.06, "Al84": 0.06, "Ga77": 0.06}}, {"eV": 5.24, "spin": "both", "filling": 0.0, "share_on_the_near_atoms": 0.47, "largest_shares": {"Al79": 0.1, "Al84": 0.07, "Ga77": 0.06, "Ga57": 0.05}}], "included_correction_for_periodic_images_eV": 0.13, "near_atoms_angstrom": {"Al79": [1.58, 0.66, 0.64], "Al84": [-0.49, -1.75, 0.34], "Ga57": [-0.08, -0.22, -1.83], "Ga77": [-1.11, 1.32, 0.67], "N99": [-0.44, -1.73, 2.33], "N74": [2.89, -0.65, 0.0], "Ga117": [-0.07, 0.05, 3.07], "N34": [1.66, 0.51, -2.56], "N94": [1.71, 0.59, 2.53], "N32": [-1.29, 1.24, -2.55], "N61": [-3.02, 0.81, -0.01], "N71": [0.79, -3.05, -0.15], "N67": [2.14, 2.34, 0.01], "N66": [-2.27, -2.29, -0.13], "N64": [-0.97, 3.18, 0.01], "N92": [-1.44, 1.41, 2.69], "N39": [-0.57, -1.94, -2.82], "N132": [-0.12, 0.0, 5.09], "Ga137": [-1.36, 1.41, 5.3], "N126": [-2.28, -2.28, 4.9], "N124": [-0.99, 3.22, 4.94], "N121": [-3.18, 0.84, 5.02], "Al144": [-0.68, -1.69, 5.78], "Ga142": [-3.56, -0.97, 5.43], "Ga140": [0.76, 3.57, 5.73], "N135": [-5.36, -1.44, 5.1], "O154": [-1.69, -1.54, 7.28], "O151": [0.23, 2.62, 7.24], "Si178": [-1.48, -1.74, 8.9], "Si191": [0.29, 2.82, 8.82]}}, "change of HSE06's formation energy in a cell of twice the area, eV": -0.01, "higher_forms_without_the_electronic_search": {"r²SCAN": [{"eV_higher": 0.66, "net_spin_moment_mu_B": 0, "new_bonds_angstrom": {"Ga24–Ga57": 2.51, "N39–Al84": 1.94}, "broken_bonds_angstrom": {"Ga24–N39": 3.25}}]}}], "charges_tried_and_not_held": {"HSE06": {"−2": "the charge or a change of bonds went elsewhere in the stack"}, "r²SCAN": {"−2": "the charge or a change of bonds went elsewhere in the stack"}}, "agreement_of_the_functionals": {"formation_energies_of_one_sign": "4 of 5"}, "run_times": ["r²SCAN relaxation in our DFT code, 43 runs (265 to 266 atoms): 43 to 1,945 s each on 16 vCPUs (AMD EPYC, Intel Xeon, Intel Xeon 6975P-C).", "search of the defect's forms with the learned potential PET-MAD, 2 runs (265 atoms): 280 to 290 s each on 16 vCPUs (AMD EPYC, Intel Xeon).", "r²SCAN single point with a search for lower states in our DFT code, 8 runs (265 to 266 atoms): 146 to 545 s each on 16 vCPUs (AMD EPYC, Intel Xeon).", "r²SCAN rough single points on the proposed forms in our DFT code, 8 runs (265 atoms): 109 to 314 s each on 16 vCPUs (AMD EPYC, Intel Xeon).", "relaxations with a learned potential, and not DFT, 10 runs (265 atoms): 5 to 12 s each on one shared H100.", "HSE06 relaxation in our DFT code, 6 runs (266 to 531 atoms): 25 to 86 s each on one H100.", "HSE06 single point with a search for lower states in our DFT code (266 atoms): 35 s on one H200.", "HSE06 relaxation in our DFT code, 3 runs (265 atoms): 510 to 688 s each on 16 vCPUs (AMD EPYC, AMD EPYC 9755, Intel Xeon 6975P-C).", "HSE06 relaxation in our DFT code, 3 runs (265 atoms): 436 to 752 s each on 32 vCPUs (AMD EPYC).", "HSE06 single point with a search for lower states in our DFT code, 13 runs (265 atoms): 652 to 2,325 s each on 32 vCPUs (AMD EPYC, AMD EPYC 9755, Intel Xeon).", "HISS single point with a search for lower states in our DFT code, 5 runs (265 atoms): 752 to 1,708 s each on 32 vCPUs (AMD EPYC, Intel Xeon).", "HISS single point with a search for lower states in our DFT code (266 atoms): 73 s on one H100.", "TASK single point with a search for lower states in our DFT code, 6 runs (265 to 266 atoms): 122 to 1,653 s each on 16 vCPUs (AMD EPYC, Intel Xeon).", "HSE06 relaxation in our DFT code (532 atoms): 41 s on one H200."]}